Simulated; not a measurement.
{"formula": "Rb2Ag2ZrSe3S", "space_group": "P1", "property": "relaxed structure and formation energy", "method": {"name": "r²SCAN+rVV10", "program": "dft"}, "notes": ["A learned potential took the relaxation's first steps, and DFT finished it. No distortion of lower symmetry was looked for, except any that an order of spins or orbitals brings, so the crystal may be unstable against one.", "The hull is built from a list of measured and predicted phases of these elements, in the same method. Most of those were relaxed by a learned potential and then loosely by DFT, which in a few left the potential's cell as it was.", "In our tests the cohesive energies of 22 transition metals missed by 0.4 eV per atom on average, and a compound carries its elements' errors in proportion.", "A label such as Rb1 counts that element's sites, in the structure's order.", "Our list of phases has no other structure of this formula, so none was compared.", "r²SCAN+rVV10 puts Cu's and Ag's filled d levels too high, so such a compound's gap is typically 0.6 to 1.1 eV too narrow, and can close."], "structure": {"cell": {"a": 6.141, "b": 6.158, "c": 7.515, "alpha": 65.92, "beta": 90.05, "gamma": 89.41}, "sites": [["Rb", "1a", 0, 0, 0], ["Rb", "1a", 0.4675, 0.504, -0.0031], ["Ag", "1a", 0.2334, 0.5029, 0.5058], ["Ag", "1a", 0.747, 0.9927, 0.5075], ["Zr", "1a", 0.7352, 0.4965, 0.5035], ["Se", "1a", 0.4981, 0.8463, 0.2847], ["Se", "1a", 0.5024, 0.1504, 0.7249], ["Se", "1a", 0.9717, 0.3717, 0.2808], ["S", "1a", 0.9589, 0.6122, 0.7144]], "relaxed_in": "r²SCAN+rVV10", "before_relaxation": {"source": "a calculated one from the Open Quantum Materials Database", "space_group": "P1", "cell": {"a": 6.261, "b": 6.278, "c": 7.693, "alpha": 66.02, "beta": 89.98, "gamma": 89.63}, "sites": [["Rb", "1a", 0, 0, 0], ["Rb", "1a", 0.479, 0.4999, 0.0001], ["Ag", "1a", 0.2383, 0.5025, 0.5052], ["Ag", "1a", 0.7457, 0.995, 0.5055], ["Zr", "1a", 0.7401, 0.4977, 0.5035], ["Se", "1a", 0.5059, 0.8399, 0.286], ["Se", "1a", 0.5096, 0.1567, 0.7237], ["Se", "1a", 0.9728, 0.3735, 0.2842], ["S", "1a", 0.9622, 0.6177, 0.7066]]}}, "values": {"formation_energy_eV_per_atom": -1.139, "energy_above_hull_meV_per_atom": 24, "cohesive_energy_eV_per_atom": 3.93, "band_gap_eV": 2.16, "gap_is_direct": false, "least_direct_gap_eV": 2.45, "density_g_per_cm3": 4.78, "volume_Å3_per_atom": 28.83, "magnetic_order": "none", "dimensions_of_bonding": 3, "is_polar": true, "nearest_neighbours_Å": {"Zr–S": 2.42, "Zr–Se": 2.55, "Ag–S": 2.56, "Rb–S": 3.5}, "neighbours": {"Rb1 and Rb2": "2 S at 3.50 to 3.82 Å and 6 Se at 3.55 to 3.74 Å", "Ag1 and Ag2": "1 S at 2.56 to 2.57 Å, 3 Se at 2.66 to 2.69 Å and 2 Zr at 3.06 to 3.09 Å [AgSSe₃ tetrahedron, angles 102 to 118°]", "Zr": "1 S at 2.42 Å, 3 Se (2 at 2.55 and 1 at 2.56 Å) and 4 Ag at 3.06 to 3.09 Å [ZrSSe₃ tetrahedron]", "Se1, Se2 and Se3": "1 Zr at 2.55 to 2.56 Å, 2 Ag at 2.66 to 2.69 Å and 4 Rb at 3.55 to 3.74 Å", "S": "1 Zr at 2.42 Å, 2 Ag at 2.56 and 2.57 Å and 4 Rb at 3.50 to 3.82 Å"}, "shortest_distances_of_other_pairs_Å": {"Rb–Ag": 3.96}, "lowest_mixture_of_other_formulas": [{"formula": "RbAg3Se2", "space_group": "C2/m", "share_of_atoms": 0.333, "formation_energy_eV_per_atom": -0.509, "structure_is_from": "the Materials Project"}, {"formula": "RbAgZrSe3", "space_group": "P2_1/m", "share_of_atoms": 0.333, "formation_energy_eV_per_atom": -1.273, "structure_is_from": "Alexandria"}, {"formula": "Rb2ZrSeS2", "space_group": "Cmcm", "share_of_atoms": 0.333, "formation_energy_eV_per_atom": -1.707, "structure_is_by_analogy": true}], "energy_above_that_mixture_meV_per_atom": 24}, "notes_on_the_results": {"notes": ["Through its 3 Se and 1 S, each Ag shares edges with 2 Zr, and corners with 4 Ag (Ag–S/Se–Ag 109 to 112°). Through its 3 Se and 1 S, Zr shares edges with 4 Ag. That count leaves out Rb.", "The formation energy is relative to bcc Rb, fcc Ag, ω-Zr (lower in r²SCAN+rVV10 than its usual form), trigonal Se and orthorhombic S₈.", "No moments survive from a start with parallel spins.", "The band gap is indirect, from the zone-boundary point k = (0.5, 0, 0) to Γ. The least direct gap lies at the zone-boundary point k = (0.5, 0, 0). Here k is in the reciprocal axes of the conventional cell."], "on_the_method": {"known_error": "On compounds with a large volume per atom in our tests, it missed measured formation enthalpies by 0.06 eV per atom and volumes by 1.7% on average. Its competing phases and elements may have used any of our builds. Put on one zero, their energies agreed within 0.13 meV per atom in nine of ten, but about one magnetic run in fifty ended in another state."}}, "run_times": {"relaxation_and_ground_state": ["The learned potential PET-MAD, first guess at the structure, which DFT may not use (9 atoms): 13 s on 4 vCPUs (AMD EPYC).", "r²SCAN+rVV10 single point (9 atoms, 36 k-points, spin-polarised): 46 s on 4 vCPUs (Intel Xeon).", "r²SCAN+rVV10 single point (9 atoms, 160 k-points): 14 s on 16 vCPUs (AMD EPYC).", "r²SCAN+rVV10 relaxation (9 atoms, 36 k-points, 5 steps): 11 s on 16 vCPUs (AMD EPYC).", "r²SCAN+rVV10 single point with band energies (9 atoms, 36 k-points, bands at 154 k-points): 17 s on 16 vCPUs (AMD EPYC).", "r²SCAN+rVV10 single point with band energies (9 atoms, 36 k-points, bands at 14 k-points): 15 s on 4 vCPUs (AMD EPYC).", "Together these used 16 vCPU-minutes."]}}